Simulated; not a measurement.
{"formula": "BaCu2GeS4", "space_group": "P3_121", "property": "point defect", "of": {"defect": "S vacancy", "site": ["S", "6c", 0.0461, 0.5306, 0.0528]}, "method": {"name": "DD-RSH-CAM supercell at one k-point, with the atoms held where r²SCAN left them after a search in PBEsol, and corrected for its size", "program": "VASP 6.6.1, with our DFT code for the band gap and the permittivities, and pydefect 0.10.1 for the correction", "known_error": "Seven anion vacancies' levels were 0.2 eV from measured ones on average."}, "notes": ["The remaining notes are on the crystal's structure and ground state.", "A measured crystal that otherwise matches it is reported with a distortion to a lower symmetry, which the calculated one lacks.", "r²SCAN puts Cu's and Ag's filled d levels too high, so such a compound's gap is typically 0.6 to 1.1 eV too narrow, and can close."], "caution": "Some of these results are doubtful; see the notes after them.", "structure": {"cell": {"a": 6.229, "c": 15.446}, "sites": [["Ba", "3a", 0.4318, 0, "1/3"], ["Cu", "6c", 0.0684, 0.4218, 0.4221], ["Ge", "3b", 0.2886, 0, "5/6"], ["S", "6c", 0.0461, 0.5306, 0.0528], ["S", "6c", 0.0944, 0.7632, 0.498]], "relaxed_in": "r²SCAN", "starting_structure": "a measured one from the Crystallography Open Database"}, "values": {"host_band_gap_eV": 3.06, "stable_charges": [2, 1, 0], "further_charges_may_be_stable": true, "transition_levels": [{"charges": "+2/+1", "above_valence_band_eV": 0.19, "below_conduction_band_eV": 2.88}, {"charges": "+1/0", "above_valence_band_eV": 0.57, "below_conduction_band_eV": 2.49}]}, "ground_state": {"method": "r²SCAN", "program": "our DFT code", "energy_above_hull_meV_per_atom": 0, "magnetic_order": "none"}, "notes_on_the_results": {"notes": ["Charges from +2 to 0 were calculated, in a supercell of 72 atoms whose images lie 10.8 Å apart. There, at one mean-value k-point, away from Γ, VASP relaxed eight defect structures with PBEsol, and then, with r²SCAN, the best at each charge that the defect held. A relaxation stops, often at its first step in the second functional, once it is predicted to gain under 4 meV more in the first or 8 meV in the second, and that gain is counted. One that runs out of steps may have up to 50 meV left. The size correction (after Kumagai and Oba) uses a static permittivity of 10.3 to 10.4 by axis. Of two sites it is on the one that is lowest at a charge of +2, by 0.02 eV in PBEsol. Its other charges were started only there, and on another site its levels may differ.", "VASP then ran DD-RSH-CAM on three of the defect's structures and on the perfect cell, with the atoms held. Those are the states that were stable in r²SCAN or might become so, and the hybrid hasn't tested any other charge. The valence-band top is the perfect cell's highest level, moved by r²SCAN's step from its k-point to the true top, and the gap of 3.1 eV is DD-RSH-CAM's by our DFT code. DD-RSH-CAM's share of exact exchange falls from 100% at short range to 14% at long range, which is the inverse of the crystal's electronic permittivity, and is half way between at 0.4 Å. In our tests DD-RSH-CAM gives Cu₂O its measured gap, but makes those of CuCl, CuBr and CuI 0.5 to 0.8 eV too wide.", "As the Fermi level rises through the gap, the defect's charge seems to go from +2 to +1, then 0. (+2/+1) lies 0.19 eV above the valence-band top and 2.88 eV below the conduction-band bottom. (+1/0) lies 0.57 eV above the valence-band top and 2.49 eV below the conduction-band bottom. No negative state was found to be stable in the gap.", "Counting from the valence-band top, the study from r²SCAN's energies, in HSE06's gap of 2.4 eV, has no level in the gap.", "At a charge of +2, its nearest Ge (at first 2.24 Å away) moves about 0.05 Å outwards, and its 2 nearest Cu (at first 2.33 to 2.39 Å away) move about 0.55 Å outwards. At a charge of +1, with one unpaired electron and 54% of the atoms' spin on one Ge and two S, its nearest Ge (at first 2.24 Å away) moves about 0.2 Å inwards, and its 2 nearest Cu (at first 2.33 to 2.39 Å away) move about 0.5 Å outwards. At a charge of 0, its nearest Ge (at first 2.24 Å away) moves about 0.4 Å inwards, and its 2 nearest Cu (at first 2.33 to 2.39 Å away) move about 0.5 Å outwards.", "At a charge of +2, DD-RSH-CAM leaves a force of 1.9 eV/Å, net of any in the perfect cell, on an atom, so that state might gain up to some tenths of an eV by relaxing.", "No run was made at a negative charge, since the search stops where PBEsol shows no level of the defect's own for more electrons, so such a state isn't ruled out. That near the valence-band top, and at so high a charge, (+2/+1) may not lie in the gap at all, given the error of the correction for the cell's size.", "The study in r²SCAN has these doubts, which the hybrid hasn't tested. A separate search, for the crystal's doping limits, found this defect lower, with a formation energy at the valence-band top of 5.47 eV at a charge of −2, though perhaps on another site. So a stable charge or a level may be missing or wrong here.", "The remaining notes are on the crystal's structure and ground state.", "The crystal's relaxation began in space group P3_1 with 24 atoms in the primitive cell, and ended within 0.03 Å of the higher symmetry of space group P3_121."]}, "run_times": {"this_property": ["Our DFT code, r²SCAN DFPT permittivity and Born charges with their ground state (24 atoms, 50 k-points, further k-points of its own for the field's response): 6 s on one H100 GPU.", "Our DFT code, RPA@r²SCAN dielectric matrix at one q-point with its ground state (24 atoms, 4 k-points, 2,165 empty bands, 100 eV screening cutoff): 1.7 min on 16 vCPUs (Intel Xeon).", "Our DFT code, DD-RSH-CAM single point (24 atoms, 36 k-points): 2.8 min on 16 vCPUs (AMD EPYC).", "Our DFT code, DD-RSH-CAM's screened stand-in single point with band energies (24 atoms, 36 k-points, bands at 1 k-point): 5.3 min on 16 vCPUs (AMD EPYC).", "Our DFT code, r²SCAN single point (24 atoms, 36 k-points): 27 s on 4 vCPUs (Intel Xeon Platinum 8259CL).", "Our DFT code, HSE06 single point with band energies (24 atoms, 36 k-points, bands at 1 k-point): 4.3 min on 16 vCPUs (AMD EPYC).", "Our DFT code, r²SCAN single point with band energies (24 atoms, 50 k-points, bands at 4 k-points): 38 s on 4 vCPUs (Intel Xeon Platinum 8488C).", "Our DFT code, r²SCAN DFPT Γ-point phonons, permittivity and Born charges with their ground state (24 atoms, 50 k-points, further k-points of its own for the field's response): 4.0 min on 16 vCPUs (AMD EPYC).", "pydefect, finite-size charge corrections, 9 runs: 2 s each on 4 vCPUs, summing to 18 s.", "Its runs, timed or not, include those on the perfect crystal, and the semilocal search for the defect's structures."]}}